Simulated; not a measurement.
{"formula": "Sc2Mg3Pt4", "space_group": "C2/m", "property": "plasma frequency and Fermi velocity", "method": {"name": "r²SCAN", "program": "The DFT code and BoltzTraP2 26.3.1", "known_error": "In our tests on 28 metals, its plasma frequencies missed the measured ones by 13% in the median and were mostly too high, most of all in the magnets Fe and FeSn, at 1.7 and 2.6 times the measured."}, "notes": ["BoltzTraP2 interpolated the bands from 2717 irreducible k-points. The sums over the Fermi surface are at 300 K, without spin–orbit coupling. The plasma frequency is Drude's, unscreened. All electrons are taken to have one mean free path λ, which isn't calculated. Correlations that make electrons heavier are left out."], "values": {"plasma_frequency_eV": 4.13, "rms_fermi_velocity_1e5_m_per_s": 6.01, "resistivity_times_mean_free_path_1e-16_ohm_m2": 18.9, "lowest_plasma_frequency_eV": 3.15, "highest_plasma_frequency_eV": 5.24, "resistivity_times_mean_free_path_along_best_axis_1e-16_ohm_m2": 12.9, "resistivity_times_mean_free_path_along_worst_axis_1e-16_ohm_m2": 28.3}, "structure": {"cell": {"a": 8.299, "b": 4.288, "c": 8.642, "beta": 97.75}, "sites": [["Sc", "4i", 0.3296, 0, 0.7889], ["Mg", "2a", 0, 0, 0], ["Mg", "4i", 0.3434, 0, 0.4286], ["Pt", "4i", 0.0143, 0, 0.3321], ["Pt", "4i", 0.3343, 0, 0.1108]], "relaxed_in": "r²SCAN", "starting_structure": "a calculated one from the Alexandria database"}, "ground_state": {"method": "r²SCAN", "program": "dft", "energy_above_hull_meV_per_atom": 54, "magnetic_order": "none"}, "notes_on_the_results": {"notes": ["The plasma frequency is 5.24 eV along [10−1], 3.70 along b and 3.15 at 2° from [101], with a root mean square of 4.13. On their own k-mesh, these sums have 0.31 states per eV and atom at the Fermi level.", "The resistivity times λ is 12.9 × 10⁻¹⁶ Ω m² at 3° from [10−1], 21.6 along b and 28.3 at 5° from [101], with a harmonic mean of 18.9."]}, "run_times": {"this_property": ["r²SCAN single point with band energies, 8 runs (9 atoms, 300 k-points): from 9 s (bands at 148 k-points) to 27 s (bands at 1,359 k-points) on 16 vCPUs (AMD EPYC), summing to 2.3 min.", "BoltzTraP2, band interpolation and Boltzmann transport, 4 runs (9 atoms, 5 bands): from 6 s (148 irreducible k-points) to 54 s (2,717 irreducible k-points) on 4 vCPUs (AMD EPYC), summing to 81 s.", "Together these used 42 vCPU-minutes."]}}